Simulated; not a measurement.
{"formula": "Sr2P2S6", "space_group": "P2_1/c", "property": "core-level shift in X-ray photoemission", "of": {"line": "P 2p", "reference": "CoP, in space group 62"}, "method": {"name": "r²SCAN without spin–orbit coupling, with a core electron taken out of one atom in a supercell of 40 atoms, and the valence electrons relaxed (ΔSCF). Our own script subtracts the reference crystal's result", "program": "VASP 6.6.1, with our DFT code and pydefect 0.10.1 for a charged supercell's images", "known_error": "In our tests on 31 lines of mostly covalent crystals with a gap and no oxygen or halogen, it missed the measured shifts by 0.3 eV on average, usually too high, and by about 0.9 in diamond, AlN and ZnS, while in ionic oxides most shifts were about 1 eV too high."}, "notes": ["The hole leaves the supercell charged. The screening part includes a correction of +0.46 eV for its periodic images, with the electrons' permittivity of 4.5 to 4.6 that our DFT code gives in r²SCAN.", "Counted from the valence band's top, as the known error's measurements of such crystals are too, a shift tells as much of that top as of the atom's charge. Counted from the Fermi level, as most spectra are, the line would lie higher by up to that top's real distance from the conduction band. The top is r²SCAN's, whose error differs between kinds of state, so a small shift between two crystals with unlike tops may be the functional's.", "A positive shift is a higher binding energy than the reference's. The initial-state part is from the level's depth in the ground state, and the screening part is positive where the hole is screened less well than in the reference. Satellites, vibrations and surfaces are left out.", "The level's depth is from the crystal's own cell, and the screening part from two runs of the supercell with the same settings, with the hole and without. There the hole's atom is a species of its own, and the others may have softer PAW files.", "The reference was calculated at its measured structure.", "The remaining notes are on the crystal's structure and ground state.", "The gap in r²SCAN is typically 20 to 30% too narrow, by our tests."], "structure": {"cell": {"a": 6.718, "b": 7.63, "c": 11.441, "beta": 124.26}, "sites": [["Sr", "4e", 0.2092, 0.1133, 0.2493], ["P", "4e", 0.1285, 0.6071, 0.0655], ["S", "4e", 0.0894, 0.2024, 0.9415], ["S", "4e", 0.2794, 0.688, 0.9633], ["S", "4e", 0.3602, 0.5037, 0.2588]], "relaxed_in": "r²SCAN", "starting_structure": "a calculated one from the Materials Project"}, "values": {"binding_energy_from_the_valence_band_top_eV": 130.32, "binding_energy_shift_eV": 0.82, "initial_state_part_eV": -0.38, "screening_part_eV": 1.2, "counted_from": "the valence band's top", "reference_counted_from": "the Fermi level"}, "ground_state": {"method": "r²SCAN", "program": "our DFT code", "energy_above_hull_meV_per_atom": 0, "magnetic_order": "none"}, "run_times": {"this_property": ["Our DFT code, r²SCAN DFPT permittivity and Born charges with their ground state (20 atoms, 24 k-points, 192-point k-mesh for the field's response in a reduced basis): 96 s on 16 vCPUs (AMD EPYC).", "pydefect, image-charge correction: 2 s on 4 vCPUs (AMD EPYC).", "Its runs, timed or not, include those on its reference."]}}